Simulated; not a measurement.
{"formula": "MgF2", "space_group": "P4_2/mnm", "property": "point defect", "of": {"defect": "interstitial Mg"}, "method": {"name": "HSE06 supercell at one k-point, with the atoms relaxed from where r²SCAN left them after a search in PBEsol, and corrected for its size, with r²SCAN's changes of energy in a larger supercell of 192 atoms", "program": "VASP 6.6.1, with our DFT code for the band gap and the permittivities, and pydefect 0.10.1 for the correction", "known_error": "This sort of defect wasn't checked systematically, but donors' levels deeper than 0.1 eV were 0.3 eV from measured ones on average, and anion vacancies' 0.5 eV; those tests had no larger supercell and no relaxation in the hybrid."}, "notes": ["Charges from +2 to 0 were calculated, in a supercell of 78 atoms whose images lie 9.7 Å apart. There, at one mean-value k-point, away from Γ, VASP relaxed eight defect structures with PBEsol, and then, with r²SCAN, the best at each charge that the defect held. A relaxation stops, often at its first step in the second functional, once it is predicted to gain under 4 meV more in the first or 8 meV in the second, and that gain is counted. One that runs out of steps may have up to 50 meV left. The size correction (after Kumagai and Oba) uses a static permittivity of 4.6 to 5.4 by axis.", "Only the nearest neighbours are listed, so longer bonds may be left out.", "The remaining notes are on the crystal's structure and ground state.", "The gap of a halide in r²SCAN is typically 25 to 35% too narrow, by our tests."], "caution": "Some of these results are doubtful; see the notes after them.", "values": {"host_band_gap_eV": 9.47, "stable_charges": [2, 0], "further_charges_may_be_stable": true, "transition_levels": [{"charges": "+2/0", "above_valence_band_eV": 8.16, "below_conduction_band_eV": 1.31}]}, "structure": {"cell": {"a": 4.622, "c": 3.046}, "sites": [["Mg", "2a", 0, 0, 0], ["F", "4f", 0.3029, 0.3029, 0]], "relaxed_in": "r²SCAN", "starting_structure": "a measured one from the Crystallography Open Database"}, "ground_state": {"method": "r²SCAN", "program": "our DFT code", "energy_above_hull_meV_per_atom": 0, "magnetic_order": "none"}, "notes_on_the_results": {"notes": ["VASP then relaxed the perfect cell and three of the defect's structures in HSE06, on the same lattice. The perfect cell's atoms hardly moved. The valence-band top is the perfect cell's highest level, moved by r²SCAN's step from its k-point to the true top, and the gap of 9.5 eV is HSE06's by our DFT code.", "With r²SCAN, VASP also relaxed the states that are stable or nearly so in a larger supercell, of 192 atoms whose images lie 13.1 Å apart, and corrected them likewise. That changed their energies by −0.11 eV at +2, +0.07 eV at +1 and +0.13 eV at 0. HSE06 wasn't run in that cell, and its energies at those charges are given the same changes. A still larger cell might move a level by up to as much again, either way.", "As the Fermi level rises through the gap, the defect's charge goes from +2 to 0. (+2/0) lies 8.16 eV above the valence-band top and 1.31 eV below the conduction-band bottom. It takes more than one electron at once (negative U), and there the charge +1 lies 0.26 eV higher. No negative state was found to be stable in the gap.", "Counting from the valence-band top, the study from r²SCAN's energies, in the same gap, has (+2/0) at 8.18 eV.", "At a charge of +2, it has 6 F at 1.86 to 1.99 Å. At a charge of 0, it has 4 F at 1.92 to 2.04 Å, and one F atom has moved 1.1 Å away from it.", "The defect's own relaxation in HSE06 gained 0.01 eV at +2, 0.02 eV at +1 and 0.01 eV at 0.", "The following capture's numbers are only for information, and aren't settled, since one of its two states isn't counted as stable. At a charge of 0 the defect can capture a hole from the valence-band top, which frees 7.91 eV. The atoms then move, by 4.5 amu^½ Å in mass-weighted distance, and give 2.07 eV to phonons, so the emission peaks at 5.84 eV. Of that relaxation, 0.69 eV is the correction for the cell's size, mostly for the ions' polarisation beyond it. The motion and its forces are only those within the cell. By the forces that set off that motion, the phonons' mean energy is 50 meV, and so the Huang–Rhys factor is 41. That makes the band 0.76 eV wide at half its height in the cold, and 0.88 eV at 300 K. The two states' parabolas cross 4.1 eV up, which is the classical barrier to capture without light. Any error in HSE06's gap passes into these energies. This capture is at the level (+1/0), 7.91 eV above the valence-band top and 1.56 eV below the conduction-band bottom. That isn't among the levels above, since the state at a charge of +1 misses being stable by 0.26 eV where it comes nearest. In that state, with one unpaired electron and 45% of the atoms' spin on two Mg, it has 5 F at 1.90 to 2.28 Å, and one Mg atom has moved 1.1 Å away from it.", "No run was made at a negative charge, since the search stops where PBEsol shows no level of the defect's own for more electrons, so such a state isn't ruled out.", "HSE06 often makes so wide a gap too narrow, by a few tenths of an eV or, in the widest, by over 2 eV, so levels may lie further from one edge or both than is given, and one just inside the true gap may be missed."]}, "run_times": {"this_property": ["Our DFT code, r²SCAN single point (6 atoms, 128 k-points): 5 s on 4 vCPUs (Intel Xeon).", "Our DFT code, HSE06 single point with band energies (6 atoms, 108 k-points, bands at 3 k-points): 8 s on 16 vCPUs (Intel Xeon).", "Our DFT code, r²SCAN single point with band energies (6 atoms, 490 k-points, bands at 4 k-points): 4 s on 4 vCPUs (AMD EPYC 9R45).", "Our DFT code, r²SCAN DFPT Γ-point phonons, permittivity and Born charges with their ground state (6 atoms, 128 k-points, 128-point k-mesh for the density and further k-points of its own for the field's response): 30 s on 4 vCPUs (Intel Xeon).", "pydefect, finite-size charge corrections, 13 runs: 2 to 3 s each on 4 vCPUs, summing to 33 s.", "Its runs, timed or not, include those on the perfect crystal, and the semilocal search for the defect's structures."]}}